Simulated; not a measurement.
{"formula": "Ra2AmWO6", "space_group": "Fm-3m", "property": "band gap", "method": {"name": "HSE06, without phonons or spin–orbit coupling", "program": "our DFT code", "known_error": "We have no test on such magnets, and in our tests on four magnetic dioxides of actinides HSE06 missed the measured gap by 0.3 eV on average."}, "notes": ["The least direct gap is taken within one spin.", "With americium this gap may depend on the code: in our one test, of its diiodide, VASP's was 0.4 eV narrower than our DFT code's.", "HSE06's band edges were sought on its k-mesh, at points where the ground state's bands lie at or near their edges, and where its own levels pointed to a narrower gap. So a place that symmetry doesn't fix is usually taken from those bands, and is only rough.", "HSE06 with spin–orbit coupling isn't set up here for magnets.", "Spin–orbit coupling, which is left out, splits a partly filled f shell, and may change this gap markedly.", "An atomic sphere holds only a third to three quarters of a 4d or 5d ion's spin.", "Coordinates of k are in the reciprocal axes of the conventional cell.", "The remaining notes are on the crystal's structure and ground state.", "Nearly all the compounds of Am and Ra from which the hull is built are copies of like elements' compounds, so a missing competing phase is likelier than usual.", "A partly filled 5f shell has several states in r²SCAN, and a calculation can end in one that is up to 0.1 eV per atom above the lowest, with another gap and another ranking of the magnetic orders. In our tests against measurement, r²SCAN bound trivalent americium too weakly, by about 0.8 eV for each Am atom, and tetravalent by 0.4. So it can make americium divalent where it really isn't.", "The ground state's moments on americium are the spins alone, without the orbital moments that spin–orbit coupling brings. In trivalent americium, the usual kind, the orbital moment cancels the spin, so americium may really have no moment.", "r²SCAN puts the filled 5f levels of americium too high and the empty ones too low, which can close a gap, and then makes its magnetic order unreliable.", "The magnetic orders were compared without spin–orbit coupling, which is strong on W, and can change which is lowest.", "r²SCAN+U can choose the wrong magnetic order, or give one to a crystal that really has none."], "caution": "Some of these results are doubtful; see the notes after them.", "values": {"band_gap_eV": 0.08, "gap_type": "indirect", "valence_top_at": "near k = (0.67, 0.53, 0.27)", "conduction_bottom_at": "Γ", "least_direct_gap_eV": 0.34, "least_direct_gap_at": "near k = (0.55, 0.51, 0.03)", "band_gap_with_spin_orbit_eV": null, "sizes_of_the_largest_moments_within_atomic_spheres_μB": {"Am": 5.5, "W": 0.38}}, "structure": {"cell": {"a": 8.639}, "sites": [["Ra", "8c", 0.25, 0.25, 0.25], ["Am", "4a", 0, 0, 0], ["W", "4b", 0.5, 0.5, 0.5], ["O", "24e", 0.2732, 0, 0]], "relaxed_in": "r²SCAN+U (U = 3 eV on W)", "starting_structure": "a guess, made by putting other elements into another crystal's structure, with its cell estimated from like compounds, by learned potentials and a fit to DFT's volumes"}, "ground_state": {"method": "r²SCAN+U", "program": "our DFT code", "energy_above_hull_meV_per_atom": 2, "band_gap_eV": 0.0, "band_gap_with_spin_orbit_eV": 0.0, "magnetic_order": "ferromagnetic", "kind_of_order_is_decided_in_this_method": false}, "notes_on_the_results": {"notes": ["Both edges belong to the majority spin.", "HSE06's state is the lower of two that were found with the d or f orbitals filled differently, by 10 meV per atom.", "HSE06 can hold up moments and open a false gap in a compound of a 4d or 5d metal that is really a metal, as many ruthenates and molybdates are.", "The remaining notes are on the crystal's structure and ground state.", "The crystal's relaxation began in space group I4/m with 10 atoms in the primitive cell, and ended within 0.03 Å of the higher symmetry of space group Fm-3m.", "The lowest calculated mixture of competing phases rests on the fitted energy of W, with which that metal's compounds are usually off by 0.1 eV for each of its atoms, and seldom by over 0.3. Alloys and other metal-rich compounds of W are left out in r²SCAN+U, and one of them might lower the mixture.", "The magnetic order is undecided, since the lowest states are too close to rank with confidence.", "The crystal comes out as a metal with its U, which suits insulators: a U favours moments, and an order of charges or orbitals that would open a gap can be missed."]}, "run_times": {"this_property": ["Our DFT code, HSE06 single point with band energies, 6 runs (10 atoms, 5×5×5 k-mesh, spin-polarised): from 5.5 min (bands at 2 k-points) to 25 min (bands at 15 k-points) on 32 vCPUs, summing to 87 min.", "Our DFT code, PBEsol+U single point, 2 runs (10 atoms, 16 k-points, spin-polarised): 13 to 15 s each on 4 vCPUs (Intel Xeon).", "Our DFT code, PBEsol+U search for the lowest filling of the orbitals (10 atoms, 16 k-points, spin-polarised, light settings): 6.0 min on 4 vCPUs (Intel Xeon).", "Together these used 47 vCPU-hours."]}}